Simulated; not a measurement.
{"step": "SiH3Cl* → SiH2Cl* + H*", "covered_by": "O*, 13 in the cell, or 13.4 a nm²", "face": "CsCl-type RuSi(110)", "about": "Part of a network of reactions for the thermal atomic layer deposition of RuSi on itself. The slab was cut from the crystal at rev-vdW-DF2's lattice (a = 2.931 Å), and is 6.3 Å thick, with its lowest 50% of atoms held and Ru and Si outermost. In rev-vdW-DF2 it had the lowest surface energy of 8 endings of 5 low-index faces that aren't polar, each in its smallest cell, at chemical potentials midway between those of the film's equilibria with its two neighbouring solids. In rev-vdW-DF2's tests of this slab with Cl, CO and an adatom, a finer k-mesh than the energies' moved an energy of adsorption by up to 0.03 eV (1.5%), a wider cell (where the site was the same) by 0.02 eV (1.1%), and more held layers by 0.04 eV (2.2%), where the percentages are of those energies' mean size. The film is taken to be this form of the crystal, though it may grow in another, or be amorphous.", "method": "Plane-wave PAW DFT in our DFT code. rev-vdW-DF2 made the structures and vibrations, from starts that learned potentials proposed, and r²SCAN+rVV10, optB88-vdW and RPBE are single points on those structures. optB88-vdW is close kin to rev-vdW-DF2, so their agreement shows little. RPBE has no dispersion, so it binds large fragments too weakly, to the slab and to each other. A star marks what is adsorbed. Energies are electronic, with no zero-point energy unless they say so. PET-MAD ran with D3 dispersion. The slab is Ru32Si32, with its lowest 32 atoms held, in a cell of 0.97 nm² by 25 Å, with a dipole correction. Its k-mesh is 2×2 shifted for structures and 3×3 for energies, which are extrapolated from a Gaussian smearing of 0.2 eV. Each energy had a search for lower electronic states. rev-vdW-DF2's also tested for a magnet, and the other methods have spin only where it found one. In a bond or a structure the slab's atoms are marked (s) and the layer's (l), and z is from the slab's highest atom under the layer alone. Atoms count as bonded within 1.22 times the sum of their covalent radii plus 0.1 Å, and hollows of different stacking aren't told apart. Wavenumbers are with the slab held still, so by the reduced mass the stretch of a bond to one of its atoms is too low, by up to about half where that atom is much the lighter. The layer is held still too, so the stretch of a heavy atom's bond to one of its light atoms can be several times too low. The layer's copies are spectators, and whatever the equation names is added to them. Every structure has that same count, which stay whole on the slab but are arranged anew, and its energy is taken against the layer alone, as its own search arranged it, which needn't be the lowest way. What is added can squeeze the spectators into the rest of a small cell, which can cost more than on a wide face at this coverage. Only a metal atom that is added, bare or in a complex, may bond to spectators, and not if one of its ligands is their like. Any other bond to one counts as another species, and so as another step. Whether such a layer would form, or last at a process's temperature, isn't tested here. Each reactant and product is at its lowest found, in a cell of its own with the whole layer. But SiH3Cl* was sought by landing the free molecule, so a lower form may lie behind a barrier. A path may pass through such a form, and the values still count from the given one.", "the_layer_alone_in_rev-vdW-DF2": {"copies_by_their_bonds": {"O to 2 Ru and 1 Si": 5, "O to 2 Si": 5, "O to 1 Ru and 2 Si": 2, "O to 1 Ru and 1 Si": 1}, "copies_under_a_slab_atom": 1, "it_rebuilds_the_face": "It moves atoms of the slab by up to about 1.5 Å."}, "search": "The learned potential PET-MAD began 18 scans and 40 guesses with the bonds half made, tried tops in 80 further arrangements of the spectators, and refined the lowest. DFT tried 3 of its lowest paths, and a lower one may exist. Moves between sites, of the spectators too, are taken to be faster than the step.", "known_errors": ["Against 15 barriers of small molecules on Ru, Rh, Ir and NiAl, derived from measurements (three are those of functionals that match molecular beams, one of them RPBE), the mean absolute error was 0.41 eV (46% of the mean size) in rev-vdW-DF2, 0.50 (55%) in r²SCAN+rVV10, 0.35 (39%) in optB88-vdW and 0.16 (18%) in RPBE. On average rev-vdW-DF2 put the 7 from the gas 0.56 eV (77%) too low, the 5 splittings on the surface 0.29 eV (31%) too low and the 3 recombinations 0.28 eV (22%) too high. In rev-vdW-DF2, 29 differences between them of over 0.2 eV (0.87 on average) were 58% off, and 86% had the right sign. So rev-vdW-DF2 missed our pass mark (0.2 eV and 25%, with differences under 50% off and 85% right in sign). RPBE met it. Trends between faces are barely tested. No measured case had a halogen, a precursor or a large ligand, or was on Mo or a silicide.", "That check is of clean faces. Among spectators only two values were checked, water's binding among O on Ru and CO's barrier to burning among O on Rh (with 0.44 of a layer, against the measured 0.5), and the mean absolute error was 0.18 eV (20% of the mean size) in rev-vdW-DF2, 0.33 (37%) in r²SCAN+rVV10, 0.18 (21%) in optB88-vdW and 0.27 (30%) in RPBE. These are too few for a pass.", "A lower arrangement may exist. A fragment that is no step's reactant has seldom had such a start.", "Of 161 random states and tops on covered faces, a search twice as long from another seed found one lower by over 0.1 eV for 29 (18%), by 1.12 eV at most, and only a higher one for 25. It found one for 1 of the 2 that had none.", "In 14 random cases with no spin in the narrower cells, VASP's r²SCAN+rVV10 gave the saddles' heights over their two ends within 0.008 eV of this program's on average (1.0% of their mean size), and 0.04 eV at worst."], "outcome": "The top is a saddle that was converged on DFT's forces, with a negative curvature along its mode. DFT relaxations from its two sides gave the structures before and after it. Those could stop at 0.05 eV/Å, so either may be a shelf and no true minimum.", "top_above_the_reactants_eV": {"covered": {"rev-vdW-DF2": 1.58, "r²SCAN+rVV10": 1.55, "optB88-vdW": 1.67, "RPBE": 2.21, "range": "0.66 eV, 38% of their mean size (0.12 eV without RPBE)"}, "clean": {"rev-vdW-DF2": 0.33, "r²SCAN+rVV10": 0.42, "optB88-vdW": 0.33, "RPBE": 0.38}}, "top_above_the_free_molecule_eV": {"covered": {"r²SCAN+rVV10": 1.17, "optB88-vdW": 1.23, "RPBE": 2.37, "signs": "agree"}, "clean": {"rev-vdW-DF2": -1.35, "r²SCAN+rVV10": -1.47, "optB88-vdW": -1.16, "RPBE": -0.55}}, "rise_of_the_top_from_the_clean_face_eV": {"rev-vdW-DF2": 2.59, "r²SCAN+rVV10": 2.64, "optB88-vdW": 2.4, "RPBE": 2.92, "range": "0.52 eV, 20% of their mean size (0.24 eV without RPBE)", "signs": "agree"}, "rates": {"about": "By transition-state theory, at kT/h over the highest in free energy of the top and the two sides, with no tunnelling, diffusion or count of equivalent paths. Where two fragments meet, a constant is per site, and is to be multiplied by both coverages. The adsorbate's atoms vibrate harmonically on a rigid slab, with imaginary modes and those under 50 cm⁻¹ raised to that, which understates the entropy of what is loosely bound. They leave out the layer's own vibrations and the entropy of its arrangements. The products apart have no energy here, so no rise to them is counted.", "°C": [200, 300, 400], "forward": {"rev-vdW-DF2_zero_point_change_to_the_top_eV": -0.01, "rev-vdW-DF2_prefactor_over_the_top_at_300_°C_per_s": "1.5e+11", "log10_rate_constant_per_s": {"rev-vdW-DF2": [-5.5, -2.6, -0.6], "r²SCAN+rVV10": [-5.2, -2.3, -0.3], "optB88-vdW": [-6.4, -3.4, -1.2], "RPBE": [-12.2, -8.1, -5.3], "range": [7.0, 5.8, 5.0], "range_without_RPBE": [1.2, 1.1, 0.9]}}, "from_the_gas": {"about": "Of an ideal gas that is trapped at every collision, and then either leaves or takes this step, on 15 sites a nm². It assumes a free way to where the path begins, which may be a ready hole in the layer, so the real chance may be orders of magnitude lower.", "collisions_per_site_and_s_at_10_Pa": [9900.0, 9000.0, 8300.0], "log10_chance_per_collision_if_the_way_in_is_free": {"rev-vdW-DF2": [-17.7, -15.2, -13.4], "r²SCAN+rVV10": [-16.9, -14.6, -12.9], "optB88-vdW": [-17.6, -15.1, -13.4], "RPBE": [-29.7, -25.1, -21.9], "range": [12.8, 10.5, 9.0], "range_without_RPBE": [0.8, 0.6, 0.5]}}}, "in_rev-vdW-DF2": {"apart": {"SiH3Cl*": "no bond to the slab", "H*": "H to 2 Ru"}, "along_the_path": {"before": {"eV_against_the_top_on_the_structures_mesh": -1.55, "parting_Si1–H3_Å": 1.49, "bonded": "it lies clear of the slab"}, "top": {"eV_against_the_top_on_the_structures_mesh": 0.0, "parting_Si1–H3_Å": 2.31, "bonded": "Si to 1 Ru; H to 1 Ru and 1 Si"}, "after": {"eV_against_the_top_on_the_structures_mesh": -0.26, "parting_Si1–H3_Å": 3.38, "bonded": "Si to 1 Ru and 1 Si; H to 1 Ru and 1 Si"}}, "at_the_top": {"bonds_to_the_slab_Å": {"Si1–Ru(s)": [2.61], "H3–Ru(s)": [1.63], "H3–Si(s)": [1.84]}, "own_bonds_Å": {"Si1–H2": 1.49, "Si1–H4": 1.49, "Si1–Cl5": 2.08}, "bader_charge_e": 0.02, "bader_charges_e": {"Si1": 2.17, "H2": -0.61, "H3": -0.19, "H4": -0.62, "Cl5": -0.72}, "work_function_eV": {"the_layer_alone": 5.53, "with_it": 5.62}, "wavenumbers_cm-1": "489i 54 112 117 193 233 493 502 791 850 888 1040 1805 2159 2188", "to_the_nearest_spectators_Å": ["H3–O(l) 2.09", "H3–O(l) 2.10", "Si1–O(l) 2.54"], "structure_Å": "Si1 0.00 0.00 1.30; H2 0.85 1.19 1.53; H3 -0.79 -1.32 -0.41; H4 0.58 -1.26 1.85; Cl5 -1.64 0.25 2.57; Ru(s) -0.67 0.10 -1.21; Si(s) 0.94 -1.67 -0.91; O(l) 0.30 -3.07 -0.06; O(l) -2.65 -0.42 -0.76; O(l) 2.05 -0.57 -0.08"}}, "notes": ["SiH3Cl* is bound differently on the clean face (Si to 2 Ru; H to 1 Ru (×2)), so the two faces' values are of unlike states.", "In RPBE the reactant lies above the free molecule at this structure, so barriers and rates from that state mean little there."], "doubts": ["Some of these results are doubtful; see the notes after them."], "notes_on_the_results": {"doubts": ["SiH3Cl*, with the layer, moves an atom of the slab by about 2.08 Å, so it doesn't simply lie on the face as that was cut.", "On PET-MAD 37 of 112 starts of SiH3Cl* broke up, so it may split where it reaches the slab, as most of those starts put it in a ready hole in the layer. Its state is only the lowest that stayed whole.", "In rev-vdW-DF2 1 of 2 starts of SiH3Cl* on the clean face didn't stay as they were. The lowest of those became SiH2Cl* + H*, 0.56 eV above the given state, which may be short-lived.", "On PET-MAD 25 of 40 starts of SiH3Cl* on the clean face broke up, so it may split as it lands. Its state is only the lowest that stayed whole.", "H*, with the layer, moves an atom of the slab by about 2.01 Å, so it doesn't simply lie on the face as that was cut.", "In rev-vdW-DF2 1 of 5 starts of H* didn't stay as they were. The lowest of those moved an atom of the surface by 2.4 Å, 0.47 eV above the given state.", "The top, with the layer, moves an atom of the slab by about 2.07 Å, so it doesn't simply lie on the face as that was cut.", "The top is taken against the reactant's rearranged layer too."]}, "run_times": ["a search for a fragment's layers with the learned potential PET-MAD (84 atoms): 2,364 s on 16 vCPUs (AMD EPYC).", "anneals by molecular dynamics, and relaxations with a learned potential, and not DFT (77 atoms): 100 s on one shared H100.", "relaxations with a learned potential, and not DFT (77 atoms): 2 s on one shared H100.", "rev-vdW-DF2 relaxation of a slab in our DFT code, 5 runs (77 atoms): 57 to 96 s each on 16 vCPUs (AMD EPYC).", "rev-vdW-DF2 single point on a slab in our DFT code, with a search for lower electronic states, 6 runs (77 to 82 atoms): 40 to 746 s each on 16 vCPUs (AMD EPYC, Intel Xeon).", "a search for a fragment's poses with the learned potential PET-MAD (69 atoms): 256 s on 16 vCPUs (AMD EPYC).", "a search for a step's saddles with the learned potential PET-MAD, 2 runs (69 to 82 atoms): 638 to 1,523 s each on 16 vCPUs (AMD EPYC, Intel Xeon).", "a search for a fragment's poses among spectators with the learned potential PET-MAD (82 atoms): 922 s on 16 vCPUs (AMD EPYC).", "rev-vdW-DF2 search for a saddle and its ends in our DFT code, with the learned potential PET-MAD choosing the steps (82 atoms): 1,660 s on 16 vCPUs (Intel Xeon).", "r²SCAN+rVV10 single point on a slab in our DFT code, with a search for lower electronic states, 3 runs (77 to 82 atoms): 107 to 197 s each on 16 vCPUs (AMD EPYC, Intel Xeon).", "optB88-vdW single point on a slab in our DFT code, with a search for lower electronic states, 3 runs (77 to 82 atoms): 47 to 64 s each on 16 vCPUs (Intel Xeon).", "RPBE single point on a slab in our DFT code, with a search for lower electronic states, 3 runs (77 to 82 atoms): 25 to 43 s each on 16 vCPUs (AMD EPYC, Intel Xeon).", "rev-vdW-DF2 force constants of an adsorbate by finite differences in our DFT code (82 atoms): 1,036 s on 16 vCPUs (Intel Xeon)."]}